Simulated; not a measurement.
{"formula": "Mg12Ag6Al", "space_group": "R-3", "property": "optical response and colour of a metal", "method": {"name": "r²SCAN", "program": "dft", "known_error": "In our tests on 21 metals, its reflectance near 633 nm missed the measured one by 4 percentage points in the median, but by 19 to 28 in copper, TiN and AuAl₂, and in an earlier test by 38 in VN."}, "notes": ["The spectrum is that of independent particles, without local fields or spin–orbit coupling. The free electrons' damping isn't calculated, but taken as 0.1 eV. The transitions between bands are smeared by 0.1 eV, and their lifetimes, which would smooth peaks and dips, are left out.", "A reflectance is a flat surface's at normal incidence, and the colour is that of its mirror reflection in daylight. They and ε are means over polarisations. The film is free-standing and has that mean ε, and the sunlight is AM1.5G. The sphere is far smaller than the wavelength, and a value for a range is a mean over photon energy.", "r²SCAN puts the filled d bands of Ag too high, so any transitions from them begin too low, in a true metal by some tenths of an eV.", "The lowest plasmon is taken as the first energy at which ε₁ rises through zero with an ε₂ under 2, or under 5 if that zero is sharp. The strongest peak of energy loss can lie far higher. Over 8 eV ε₁ often grazes zero, so the plasmon can be many eV wide, and another zero could have counted. Its energy hasn't been tested against measurement."], "structure": {"cell": {"a": 13.034, "c": 7.424}, "sites": [["Mg", "18f", 0.008, 0.1395, 0.663], ["Mg", "18f", 0.0655, 0.5602, 0.6736], ["Ag", "18f", 0.0303, 0.2784, 0.3296], ["Al", "3a", 0, 0, 0]], "relaxed_in": "r²SCAN", "starting_structure": "a calculated one from the Alexandria database"}, "values": {"unscreened_plasma_energy_of_free_electrons_eV": 5.81, "least_unscreened_plasma_energy_over_polarisations_eV": 5.68, "polarisation_of_plasmon_and_onset": "none, as they are those of the mean ε", "lowest_plasmon_eV": 10.06, "interband_onset_eV": null, "reflectance_percent": {"450 nm": 82, "550 nm": 82, "633 nm": 83, "650 nm": 83}, "permittivity_at_633_nm": {"ε1": -26, "ε2": 15}, "interband_ε2": {"0.5 eV": 123, "0.75 eV": 56, "1 eV": 44, "1.25 eV": 36, "1.5 eV": 29, "2 eV": 14, "3 eV": 4.9, "5 eV": 1.5}, "plasmonic_quality_−ε1/ε2_at_633_nm": 1.7, "colour_CIELAB": {"L*": 93, "a*": 0, "b*": 0, "C*": 1}, "sunlight_absorbed_by_an_opaque_piece_percent": 16, "daylight_through_a_10_nm_film_percent": 22, "width_of_hyperbolic_range_eV": 0.0, "absorption_of_a_small_sphere_in_water_um2_per_um3": {"400 to 700 nm": 9.0, "700 to 1350 nm": 2.1}, "mean_interband_ε2_from_800_to_2500_nm": 50}, "ground_state": {"method": "r²SCAN", "program": "dft", "energy_above_hull_meV_per_atom": 74, "magnetic_order": "none"}, "notes_on_the_results": {"notes": ["The free electrons' plasma energy is 5.81 eV (5.7 across c and 6.1 along c). With the transitions between bands, the lowest plasmon lies at 10.06 eV, where the mean ε₁ rises through zero and ε₂, with the free electrons' part, is 0.72.", "The mean ε₂ of the transitions between bands is already over 1 at 0.3 eV, the lowest energy that is looked at, so no onset is given. A clear window, in which it stays under 1 just above the plasmon, is looked for only where the plasmon lies under 5 eV.", "Between 0.5 and 5 eV, a small sphere of it in water absorbs with its most prominent peak at 4.81 eV, where its cross-section for each volume is 343 μm² per μm³ and ε is −3.5 + 1.5i. The sphere's plasmon needs ε₁ near −3.5 and a small ε₂."]}, "run_times": {"this_property": ["r²SCAN single point with independent-particle optics (19 atoms, 200 k-points, 100-point k-mesh for the optics, 226 bands, k·p interpolation between the k-points): 91 s on 16 vCPUs (Intel Xeon)."]}}